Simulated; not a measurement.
{"formula": "Bi3W2SbO12", "space_group": "P1", "property": "band gap", "method": {"name": "HSE06, without phonons or spin–orbit coupling, but for the values that name the coupling", "program": "dft", "known_error": "In our tests on 25 oxides of early transition metals to which it gave 2 to 4 eV, HSE06 missed the measured gap, mostly an edge of absorption, by 0.4 eV on average, and was usually too wide."}, "notes": ["HSE06's band edges were sought on its k-mesh, at points where the ground state's bands lie at or near their edges, and where its own levels pointed to a narrower gap. So a place that symmetry doesn't fix is usually taken from those bands, and is only rough.", "The change that spin–orbit coupling makes to the gap is from HSE06 made self-consistent with it.", "Coordinates of k are in the reciprocal axes of the conventional cell."], "values": {"band_gap_eV": 2.8, "gap_type": "indirect", "valence_top_at": "near k = (0.48, −0.45, 0.66)", "conduction_bottom_at": "near k = (0.11, 0.01, −0.45)", "least_direct_gap_eV": 3.06, "least_direct_gap_at": "Γ", "band_gap_with_spin_orbit_eV": 2.73, "least_direct_gap_with_spin_orbit_eV": 2.98}, "structure": {"cell": {"a": 5.466, "b": 5.514, "c": 8.752, "alpha": 108.64, "beta": 89.99, "gamma": 90.58}, "sites": [["Bi", "1a", 0, 0, 0], ["Bi", "1a", 0.0536, 0.3608, 0.6887], ["Bi", "1a", 0.5027, 0.8547, 0.6869], ["W", "1a", 0.0215, 0.7261, 0.3414], ["W", "1a", 0.5266, 0.2282, 0.34], ["Sb", "1a", 0.5604, 0.4882, 0.9894], ["O", "1a", 0.1015, 0.9047, 0.556], ["O", "1a", 0.2456, 0.7313, 0.8326], ["O", "1a", 0.2402, 0.4771, 0.3058], ["O", "1a", 0.2977, 0.9818, 0.3031], ["O", "1a", 0.3091, 0.2354, 0.839], ["O", "1a", 0.4478, 0.402, 0.5556], ["O", "1a", 0.5907, 0.2005, 0.1239], ["O", "1a", 0.7489, 0.7153, 0.8455], ["O", "1a", 0.789, 0.0612, 0.3757], ["O", "1a", 0.753, 0.5637, 0.3808], ["O", "1a", 0.7968, 0.2287, 0.8515], ["O", "1a", 0.9534, 0.6885, 0.1253]], "relaxed_in": "r²SCAN", "starting_structure": "a calculated one from the Materials Project"}, "ground_state": {"method": "r²SCAN", "program": "dft", "energy_above_hull_meV_per_atom": 8, "band_gap_eV": 2.09, "band_gap_with_spin_orbit_eV": 2.02, "magnetic_order": "none"}, "run_times": {"this_property": ["HSE06 single point with band energies, 2 runs (18 atoms): 30 s (18 k-points, bands at 3 k-points) and 62 s (36 k-points, bands at 7 k-points) on 16 vCPUs (AMD EPYC).", "HSE06+SOC single point with band energies (18 atoms, 18 k-points, bands at 3 k-points): 5.0 min on 16 vCPUs (AMD EPYC).", "Together these used 1.7 vCPU-hours."]}}